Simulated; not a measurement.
{"formula": "LiSrGdS3", "space_group": "C2/m", "property": "electric field gradients and quadrupole couplings", "method": {"name": "r²SCAN", "program": "dft", "known_error": "In our tests on 74 crystals, none a known magnet or with a U, 83 quadrupole couplings lay typically 10% from the measured ones, but small ones can be far off, and in four salts with nearly degenerate d orbitals Fe's Mössbauer splittings were mostly 1.6 to 3 times too large."}, "notes": ["The gradients are for atoms at rest. Vzz is the tensor's principal value of largest size. A coupling is the size of eQVzz/h, for the isotope's tabulated quadrupole moment Q (Stone, IAEA, INDC(NDS)-0833, 2021). A site's number counts its element's sites in the structure's order.", "Spin–orbit coupling is left out, which can move the gradients at and beside Gd. In our tests it moved some heavy elements' by next to nothing, and Bi's in Bi₂Se₃ by over half.", "The gradient at Gd is less sure than the known error says: in our tests on three metals, Gd's was 0.4 to 1.6 times the measured one.", "The gradients are those of the magnetic state, whose order, uneven filling of the orbitals or slight distortion can give a site a gradient or an asymmetry that the structure's symmetry forbids. Where it makes a site's atoms differ, the largest is given. An NQR line leaves out the hyperfine field of that order, which would split it.", "The remaining notes are on the crystal's structure and ground state.", "The gap in r²SCAN is typically 20 to 30% too narrow, by our tests.", "r²SCAN can choose the wrong magnetic order, or give one to a crystal that really has none."], "caution": "Some of these results are doubtful; see the notes after them.", "values": {"sites": {"Li": {"Vzz_1e21_V_per_m2": -0.128, "asymmetry": 0.19, "Vzz_axis": "along c (towards a neighbouring S)", "isotope": "7Li", "quadrupole_coupling_size_MHz": 0.124, "highest_NQR_line_MHz": 0.062}, "Sr": {"Vzz_1e21_V_per_m2": 3.21, "asymmetry": 0.13, "isotope": "87Sr", "quadrupole_coupling_size_MHz": 23.7, "highest_NQR_line_MHz": 3.94}, "Gd": {"Vzz_1e21_V_per_m2": -2.02, "asymmetry": 0.54, "isotope": "155Gd", "quadrupole_coupling_size_MHz": 62.0, "highest_NQR_line_MHz": 32.5}, "S1": {"Vzz_1e21_V_per_m2": -1.23, "asymmetry": 0.85, "isotope": "33S", "quadrupole_coupling_size_MHz": 2.07, "highest_NQR_line_MHz": 1.15}, "S2": {"Vzz_1e21_V_per_m2": 1.42, "asymmetry": 0.81, "isotope": "33S", "quadrupole_coupling_size_MHz": 2.38, "highest_NQR_line_MHz": 1.31}, "S3": {"Vzz_1e21_V_per_m2": -0.57, "asymmetry": 0.33, "isotope": "33S", "quadrupole_coupling_size_MHz": 0.951, "highest_NQR_line_MHz": 0.484}, "S4": {"Vzz_1e21_V_per_m2": -0.57, "asymmetry": 0.68, "isotope": "33S", "quadrupole_coupling_size_MHz": 0.95, "highest_NQR_line_MHz": 0.51}}}, "structure": {"cell": {"a": 17.068, "b": 3.995, "c": 8.344, "beta": 104.28}, "sites": [["Li", "4i", -0.0003, 0, 0.7006], ["Sr", "4i", 0.3667, 0, 0.9348], ["Gd", "4i", 0.3344, 0, 0.4103], ["S", "2a", 0, 0, 0], ["S", "2d", 0, 0.5, 0.5], ["S", "4i", 0.1669, 0, 0.3581], ["S", "4i", 0.1751, 0, 0.8175]], "relaxed_in": "r²SCAN", "starting_structure": "a calculated one from the Open Quantum Materials Database"}, "ground_state": {"method": "r²SCAN", "program": "dft", "energy_above_hull_meV_per_atom": 0, "magnetic_order": "antiferromagnetic"}, "notes_on_the_results": {"notes": ["Where the asymmetry is near 1, Vzz's sign and axis say little."]}, "run_times": {"this_property": ["r²SCAN single point with electric field gradients (12 atoms, 160 k-points, spin-polarised): 31 s on 16 vCPUs (AMD EPYC)."]}}